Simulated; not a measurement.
{"material": "amorphous Sb₂₄Ga₁₉Se₅₀S₇", "family": "selector and phase-change alloys", "design": {"base": "Se", "second": "Ga", "second_percent": 19, "third": "Sb", "third_percent": 24, "fourth": "S", "fourth_percent": 7}, "nominal_atomic_percent": {"Ga": 19.0, "S": 7.0, "Sb": 24.0, "Se": 50.0}, "method": "One cell of this glass, which learned potentials quenched from the melt and DFT then relaxed. One cell's values scatter about the glass's. The melts were cooled under a load, which was chosen to bring six trial glasses near their measured densities. So fast a quench leaves more disorder than a real glass has, and the composition may really crystallise or unmix. VASP then calculated the cells in r²SCAN+rVV10 at one k-point, without spin. A cell counts as relaxed if no force is over 0.15 eV/Å. A learned potential proposes how the ions follow a strain or a field, and directions in which it slides are pinned. That can leave one cell's modulus a fifth too high. The moduli are Voigt's averages, an upper bound. Neighbours are counted within 0.4 Å of the sum of their covalent radii but not across four-membered rings, and their means are over the atoms. The mean bond length averages each kind of bond's median. The formation energy is from the elements' crystals and molecules, whose runs had their own cutoff and k-meshes, with no correction. The electrons' responses are plain r²SCAN's. The spectrum is of independent electrons on a finer mesh, with the empty bands raised by HSE06's shift. Tauc's line is fitted where α is 100,000 to 400,000 per cm. The index is at 1550 nm, from that spectrum alone. The index leaves out the defects' absorption, below the Tauc gap or under 0.25 eV in r²SCAN. A nearly gapless cell's index can be a fifth from the others'.", "check_against_measurements": {"summary": "Against measurements on chalcogenide films and glasses, this method's mean error, and its root-mean-square error in a change, were: density 3% low and 4% (32 cases, and 1 with no value); Young's modulus 14% low and 20% (32 cases); index 7% high and 11% (18 cases); dielectric constant κ 4% high and 24% (8 cases, and 2 with no value); Tauc gap 22% low and 29% (27 cases). Over amorphous materials of all sorts, they were 1% high and 2% for 50 bond lengths, and 1% high and 13% for 53 coordination numbers. Between like materials the Tauc gap did no better than predicting no change. There were too few cases to judge dielectric constant κ. No formation energy or thermal conductivity was compared.", "properties": {"density": {"bar": "met", "least_change_taken_as_resolved": "10%"}, "Young's modulus": {"bar": "missed, with an error in a change of 20%, against a bar of 13% and 44% for predicting no change", "least_change_taken_as_resolved": "22%"}, "refractive index": {"bar": "missed, with an error in a change of 11%, against a bar of 3.5% and 22% for predicting no change", "least_change_taken_as_resolved": "13%"}, "mean bond length": {"bar": "missed, with an error in a change of 2.7% among films, against a bar of 2% and 22% for predicting no change", "least_change_taken_as_resolved": "4%"}, "mean coordination number": {"bar": "missed, with an error in a change of 13% (15% among films), against a bar of 10% and 69% for predicting no change", "least_change_taken_as_resolved": "17%"}}, "failed": {"Tauc gap, between like materials": "an error in a change of 29%, against a bar of 9% and 24% for predicting no change"}}, "atoms_in_the_cell": {"Ga": 19, "S": 7, "Sb": 23, "Se": 49}, "density_g_per_cm3": 4.832, "youngs_modulus_gpa": 25.012, "mean_coordination": 2.857, "mean_bond_length_angstrom": 2.53, "formation_energy_ev_per_atom": -0.383, "bulk_modulus_gpa": 18.817, "shear_modulus_gpa": 9.782, "failures": [], "structure_from_the_learned_potential": {"cubic_cell_side_angstrom": 13.891, "positions_angstrom": {"Ga": [[4.064, 11.371, 12.129], [6.353, 9.015, 6.207], [9.279, 9.798, 5.532], [1.408, 7.684, 3.473], [5.357, 11.281, 9.394], [13.444, 9.071, 0.7], [11.826, 12.535, 6.096], [11.349, 7.255, 11.483], [2.052, 11.101, 2.933], [13.286, 4.242, 9.705], [13.441, 1.643, 12.258], [1.835, 12.957, 6.174], [2.95, 9.523, 6.187], [13.565, 5.005, 13.561], [0.355, 6.821, 6.998], [10.5, 3.764, 12.079], [0.298, 0.773, 8.65], [10.474, 2.355, 5.353], [3.815, 0.218, 9.233]], "S": [[1.05, 5.452, 8.743], [1.221, 9.709, 4.572], [0.622, 0.129, 10.905], [3.407, 7.632, 2.329], [3.614, 11.649, 6.523], [13.317, 7.64, 2.38], [10.624, 9.584, 3.761]], "Sb": [[6.54, 4.174, 10.543], [10.134, 0.153, 13.537], [12.556, 11.655, 3.689], [12.572, 5.371, 4.34], [4.392, 4.928, 13.203], [8.199, 13.781, 3.945], [5.773, 9.606, 1.382], [7.319, 13.675, 11.055], [12.567, 12.473, 0.103], [8.099, 5.54, 5.081], [5.197, 2.993, 4.676], [5.21, 1.137, 12.675], [5.916, 7.858, 10.651], [10.044, 10.186, 9.328], [4.623, 13.744, 2.568], [7.562, 2.248, 7.192], [8.487, 6.0, 0.185], [2.867, 2.716, 1.739], [9.32, 8.847, 1.784], [1.847, 7.575, 10.206], [13.246, 11.793, 11.262], [2.45, 6.916, 0.238], [11.325, 1.831, 1.705]], "Se": [[3.545, 9.04, 12.114], [3.058, 11.907, 9.957], [3.597, 13.162, 13.609], [1.176, 13.233, 3.823], [0.671, 3.719, 11.752], [13.775, 1.343, 0.693], [4.526, 11.177, 3.253], [5.037, 4.132, 1.704], [12.709, 2.755, 4.772], [11.94, 6.536, 6.577], [9.191, 7.755, 12.316], [3.81, 2.045, 10.699], [8.011, 10.954, 1.091], [11.139, 1.536, 11.474], [7.066, 8.098, 3.046], [1.281, 8.916, 7.892], [4.474, 7.917, 5.326], [1.41, 10.62, 0.683], [8.217, 2.328, 9.709], [11.076, 5.173, 10.218], [7.642, 6.12, 9.406], [2.432, 1.137, 7.446], [13.774, 12.504, 7.603], [8.772, 2.405, 3.606], [11.335, 4.486, 0.317], [9.95, 5.694, 3.401], [8.425, 7.734, 6.595], [11.159, 10.312, 6.965], [12.558, 2.419, 8.41], [13.45, 7.256, 12.676], [10.898, 12.423, 10.284], [6.136, 13.448, 8.633], [5.203, 9.192, 8.395], [10.663, 13.192, 2.664], [1.542, 5.946, 5.122], [5.509, 0.42, 5.089], [6.92, 0.155, 1.553], [12.093, 8.739, 9.801], [6.092, 6.883, 13.434], [5.367, 3.633, 7.234], [10.075, 0.238, 6.508], [6.468, 11.138, 11.603], [7.357, 11.124, 5.8], [4.021, 6.193, 9.925], [8.158, 3.696, 12.744], [9.475, 4.096, 6.89], [1.159, 4.854, 1.572], [11.435, 10.071, 13.794], [2.633, 2.694, 4.313]]}}, "structure_relaxed_by_dft": {"cubic_cell_side_angstrom": 14.135, "positions_angstrom": {"Ga": [[4.108, 11.536, 12.342], [6.552, 9.213, 6.42], [9.558, 10.002, 5.733], [1.509, 7.895, 3.594], [5.338, 11.454, 9.52], [13.658, 9.897, 1.494], [12.062, 12.796, 6.254], [11.554, 7.295, 11.495], [2.272, 11.437, 3.246], [13.356, 4.299, 9.897], [13.629, 1.627, 12.375], [1.986, 13.222, 6.333], [3.08, 9.709, 6.379], [13.698, 4.982, 13.64], [0.287, 7.013, 7.082], [10.447, 3.685, 12.283], [0.296, 0.79, 8.782], [10.742, 2.469, 5.314], [3.803, 0.173, 9.51]], "S": [[0.795, 5.707, 8.965], [1.38, 9.905, 4.732], [0.537, 0.053, 11.042], [3.46, 7.636, 2.395], [3.716, 11.846, 6.767], [13.718, 7.878, 2.392], [10.863, 9.828, 3.901]], "Sb": [[6.675, 4.023, 10.855], [10.345, 0.146, 13.745], [12.446, 11.694, 3.796], [12.827, 5.588, 4.305], [4.452, 5.146, 13.403], [8.485, 13.999, 3.934], [5.82, 9.746, 1.508], [7.362, 13.85, 11.202], [12.766, 12.732, 0.08], [8.313, 5.733, 5.155], [5.373, 3.031, 4.63], [5.337, 1.05, 12.947], [5.824, 7.951, 10.959], [10.33, 10.19, 9.487], [4.821, 13.954, 2.667], [7.783, 2.312, 7.184], [8.734, 6.57, 13.86], [2.863, 2.877, 1.749], [9.279, 8.609, 1.749], [1.685, 7.736, 10.406], [13.453, 11.972, 11.492], [2.409, 7.1, 0.287], [11.653, 1.889, 1.586]], "Se": [[3.485, 9.243, 12.415], [3.062, 12.075, 10.175], [3.77, 13.314, 13.878], [1.479, 13.565, 4.027], [0.597, 3.701, 11.837], [14.06, 1.375, 0.573], [4.763, 11.432, 3.47], [5.075, 4.197, 1.631], [12.973, 2.973, 4.759], [12.136, 6.767, 6.519], [9.571, 8.405, 12.238], [3.813, 1.939, 11.063], [8.096, 10.815, 0.932], [11.312, 1.49, 11.654], [7.097, 8.162, 3.145], [1.337, 9.044, 8.01], [4.658, 8.221, 5.394], [1.565, 10.997, 1.019], [8.307, 2.292, 9.713], [11.086, 5.13, 10.414], [7.606, 6.165, 9.875], [2.503, 1.141, 7.686], [14.055, 12.782, 7.683], [8.999, 2.415, 3.606], [11.487, 4.381, 0.245], [10.094, 5.865, 3.403], [8.637, 7.902, 6.74], [11.44, 10.568, 7.153], [12.801, 2.457, 8.522], [13.558, 7.206, 12.833], [11.052, 12.411, 10.632], [6.135, 13.662, 8.836], [5.301, 9.313, 8.581], [10.809, 13.355, 2.594], [1.457, 6.071, 5.196], [5.645, 0.466, 5.134], [7.144, 0.004, 1.594], [12.389, 8.707, 9.769], [6.171, 7.12, 13.738], [5.63, 3.757, 7.155], [10.363, 0.332, 6.49], [6.506, 11.355, 11.732], [7.604, 11.306, 6.02], [3.878, 6.292, 10.316], [8.162, 3.32, 12.942], [9.692, 4.18, 6.895], [1.105, 4.969, 1.426], [11.813, 10.258, 0.075], [2.789, 2.869, 4.33]]}}, "run_times": ["melt and quench on a learned NEP in LAMMPS, and an anneal on PET-MAD-S 1.6, 6 runs (98 to 102 atoms): 777 to 1,399 s each on 4 vCPUs (AMD EPYC, Intel Xeon).", "r²SCAN+rVV10 relaxation in VASP, 6 runs (98 to 102 atoms): 633 to 1,966 s each on 16 vCPUs (AMD EPYC).", "r²SCAN response to a field in VASP, 4 runs (98 to 102 atoms): 1,187 to 7,247 s each on 16 vCPUs (AMD EPYC, Intel Xeon).", "r²SCAN+rVV10 force constants in VASP, 4 runs (98 to 102 atoms): 376 to 816 s each on 16 vCPUs (AMD EPYC, Intel Xeon).", "r²SCAN+rVV10 elastic constants in VASP, 6 runs (98 to 102 atoms): 679 to 1,713 s each on 16 vCPUs (AMD EPYC, Intel Xeon).", "HSE06 levels in VASP, 4 runs (98 to 102 atoms): 154 to 292 s each on 16 vCPUs (AMD EPYC, Intel Xeon).", "r²SCAN optical spectrum in VASP, 4 runs (98 to 102 atoms): 424 to 905 s each on 16 vCPUs (AMD EPYC, Intel Xeon)."]}